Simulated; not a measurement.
{"formula": "NbV2Rh3", "space_group": "P4/mmm", "property": "magnetic ground state among collinear orders", "method": {"name": "r²SCAN", "program": "dft", "known_error": "On metals of V to Ni other than oxides and halides in our tests, it told rightly whether a magnet has a net moment or is an antiferromagnet in 82 of 96, made strong magnets' net moments 14% too large on average, and gave moments to 13 of 22 that have no magnetic order. Its competing phases and elements may have used any of our builds. Put on one zero, their energies agreed within 0.13 meV per atom in nine of ten, but about one magnetic run in fifty ended in another state."}, "notes": ["The moments are spins alone, and a site's is that within a sphere whose radius is about 0.4 of its atom's shortest bond.", "A label such as Rh2 counts that element's sites, in the structure's order.", "Plain r²SCAN's moments in the antiferromagnetic metals that we tested were about right where the measured ones are large, but 1 to 2 μB too high where those are about 2 μB or less. Plain r²SCAN also gives moments, small or large, to many metals that have no magnetic order."], "caution": "Some of these results are doubtful; see the notes after them.", "structure": {"cell": {"a": 2.795, "c": 10.97}, "sites": [["Nb", "1a", 0, 0, 0], ["V", "2g", 0, 0, 0.338], ["Rh", "1d", 0.5, 0.5, 0.5], ["Rh", "2h", 0.5, 0.5, 0.1853]], "relaxed_in": "r²SCAN", "starting_structure": "a calculated one from the Alexandria database"}, "values": {"magnetic_order": "antiferromagnetic", "kind_of_order_is_decided_in_this_method": true, "net_moment_μB_per_formula_unit": 0.0, "site_moments_μB": {"V": [1.03, -1.03], "Rh2": [0.04, -0.04]}, "list_of_orders": [{"order": "the ground state's order (spins opposed in none of the V–V pairs at 2.79 Å, all at 3.56 Å and none at 7.42 Å)", "energy_meV_per_magnetic_atom": -6.6}, {"order": "spins opposed in none of the V–V pairs at 2.79 Å, all at 3.56 Å and all at 7.42 Å", "energy_meV_per_magnetic_atom": -3.2}, {"order": "parallel spins", "energy_meV_per_magnetic_atom": 0}, {"order": "spins opposed in half of the V–V pairs at 2.79 Å, none at 3.56 Å and all at 7.42 Å", "energy_meV_per_magnetic_atom": 1.7}]}, "ground_state": {"method": "r²SCAN", "program": "dft", "energy_above_hull_meV_per_atom": 43}, "notes_on_the_results": {"notes": ["By their coarse meshes of k-points, the list's energies can be several meV off.", "Spins are parallel out to 2.80 Å, and opposed in all of the V–V pairs at 3.55 Å and in none at 3.95 Å. The spins form (001) layers 3.5 to 7.4 Å apart, two up and two down.", "This is the lowest state found from 15 collinear starts. The list's distances and energies, per V, are from rougher runs with fewer k-points, on the structure relaxed from parallel spins. With the two compared states relaxed and with the full k-points, this state lies 7.5 meV per V below parallel spins. The list leaves out further states, from +2.8 up."]}}